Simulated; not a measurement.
{"formula": "WO3", "space_group": "Pbcm", "property": "core-level binding energy in X-ray photoemission", "of": {"line": "O 1s"}, "method": {"name": "HSE06 without the valence electrons' spin–orbit coupling, with a core electron taken out of one atom in a supercell of 64 atoms, and the valence electrons relaxed (ΔSCF)", "program": "dft", "known_error": "In our tests without moments, this calculation in HSE06 missed 25 measured lines of B to Ti by 0.45 eV on average, mostly on the low side."}, "notes": ["The hole leaves the supercell charged. The DFT code adds 0.42 eV for its periodic images, with the electrons' permittivity of 4.7 to 6.0 that it gives in r²SCAN.", "Counted from the valence band's top, an energy tells as much of that top as of the atom's charge, and a spectrum that is counted from the Fermi level would lie higher.", "The sites of O are numbered as the structure lists them, and a value without a site is the mean over its atoms.", "The energies are the calculation's own, with no measured line to set their scale. In the supercell, the DFT code's search for a lower state of the electrons was off. Satellites, vibrations and surfaces are left out.", "The remaining notes are on the crystal's structure and ground state.", "A real form can lie above another if it is made at high pressure or temperature. DFT can also misrank two forms, as r²SCAN puts rutile above anatase, and hcp Co above bcc.", "The gap in r²SCAN is typically 20 to 30% too narrow, by our tests."], "caution": "The crystal's structure or ground state is in some doubt; see the notes after the results.", "values": {"binding_energy_from_the_valence_band_top_eV": 526.97, "binding_energy_from_the_valence_band_top_by_site_eV": {"O1": 526.88, "O2": 527.03, "O3": 527.01}, "counted_from": "the valence band's top"}, "structure": {"cell": {"a": 3.874, "b": 7.728, "c": 7.461}, "sites": [["W", "4d", 0.0495, 0.2182, 0.25], ["O", "4c", 0.9957, 0.25, 0], ["O", "4d", 0.005, 0.9905, 0.25], ["O", "4d", 0.4958, 0.7374, 0.25]], "relaxed_in": "r²SCAN", "starting_structure": "a calculated one from the Materials Project"}, "ground_state": {"method": "r²SCAN", "program": "dft", "energy_above_hull_meV_per_atom": 7, "magnetic_order": "none"}, "notes_on_the_results": {"notes": ["The same calculation in plain r²SCAN gives a mean of 528.32 eV. Part of that difference is the core's own, and alike in all of the element's crystals.", "The remaining notes are on the crystal's structure and ground state.", "The crystal's relaxation began in space group P2_1/c with 16 atoms in the primitive cell, and ended within 0.03 Å of the higher symmetry of space group Pbcm.", "The crystal lies 7 meV per atom above another structure of this formula, a measured one (COD 2106293) in space group P-1."]}, "run_times": {"this_property": ["HSE06 single point (16 atoms, 32 k-points): 12 s on 16 vCPUs (AMD EPYC).", "r²SCAN DFPT permittivity and Born charges with their ground state (16 atoms, 90 k-points, further k-points of its own for the field's response): 40 s on 16 vCPUs (AMD EPYC).", "pydefect, image-charge correction: 1 s on 4 vCPUs (Intel Xeon).", "HSE06 ΔSCF core-level binding energy from a ground state and a spin-polarised core-hole run, 3 runs (64 atoms, 2×2×2 k-mesh): 14 to 16 min each on 32 vCPUs (AMD EPYC), summing to 46 min.", "r²SCAN single point (16 atoms, 32 k-points): 4 s on 4 vCPUs (AMD EPYC).", "r²SCAN ΔSCF core-level binding energy from a ground state and a spin-polarised core-hole run, 3 runs (64 atoms, 2×2×2 k-mesh): 43 to 47 s each on 16 vCPUs (AMD EPYC), summing to 2.2 min.", "Together these used 25 vCPU-hours."]}}